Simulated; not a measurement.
{"formula": "WCr2Al", "space_group": "Imm2", "property": "plasma frequency and Fermi velocity", "method": {"name": "r²SCAN", "program": "The DFT code and BoltzTraP2 26.3.1", "known_error": "In our tests on 28 metals, its plasma frequencies missed the measured ones by 13% in the median and were mostly too high, most of all in the magnets Fe and FeSn, at 1.7 and 2.6 times the measured."}, "notes": ["BoltzTraP2 interpolated the bands from 2046 irreducible k-points. The sums over the Fermi surface are at 300 K, without spin–orbit coupling. The plasma frequency is Drude's, unscreened. All electrons are taken to have one mean free path λ, which isn't calculated. Correlations that make electrons heavier are left out.", "These are the figures of the magnetic order that is given, and can change much with that order.", "The remaining notes are on the crystal's structure and ground state.", "r²SCAN puts the magnetic metals Cr, Fe and Co too low in energy beside many of their compounds, so one that has been made can seem unstable, most of all where that element is among its competing phases.", "The magnetic orders were compared without spin–orbit coupling, which is strong on W, and can change which is lowest.", "r²SCAN can give a metal moments that are too large, or that the real one lacks, and can choose the wrong order."], "caution": "Some of these results are doubtful; see the notes after them.", "structure": {"cell": {"a": 3.085, "b": 4.219, "c": 8.476}, "sites": [["W", "2a", 0, 0, 0], ["Cr", "2a", 0, 0, 0.4823], ["Cr", "2b", 0, 0.5, 0.7399], ["Al", "2b", 0, 0.5, 0.2364]], "relaxed_in": "r²SCAN", "starting_structure": "a calculated one from the Alexandria database"}, "values": {"plasma_frequency_eV": 0.53, "rms_fermi_velocity_1e5_m_per_s": 2.37, "resistivity_times_mean_free_path_1e-16_ohm_m2": 441, "lowest_plasma_frequency_eV": 0.41, "highest_plasma_frequency_eV": 0.67, "resistivity_times_mean_free_path_along_best_axis_1e-16_ohm_m2": 287, "resistivity_times_mean_free_path_along_worst_axis_1e-16_ohm_m2": 709}, "ground_state": {"method": "r²SCAN", "program": "dft", "energy_above_hull_meV_per_atom": 110, "magnetic_order": "antiferromagnetic"}, "notes_on_the_results": {"notes": ["The plasma frequency is 0.67 eV along a, 0.49 along b and 0.41 along c, with a root mean square of 0.53. On their own k-mesh, these sums have 0.027 states per eV and atom at the Fermi level.", "The resistivity times λ is 287 × 10⁻¹⁶ Ω m² along a, 522 along b and 709 along c, with a harmonic mean of 441.", "In this method it has few carriers, whose number rests on a slight overlap of the bands, so these figures are only rough.", "The remaining notes are on the crystal's structure and ground state.", "Another structure of this formula, one built by analogy with a form of Mn₂WAl, in space group Fm-3m, lies 48 meV per atom below the crystal."]}, "run_times": {"this_property": ["r²SCAN single point with band energies, 9 runs (8 atoms, 800 k-points, spin-polarised): from 26 s (bands at 130 k-points) to 65 s (bands at 792 k-points) on 16 vCPUs (Intel Xeon), summing to 5.6 min.", "BoltzTraP2, band interpolation and Boltzmann transport, 4 runs (8 atoms, 10 bands): from 4 s (130 irreducible k-points) to 25 s (2,046 irreducible k-points) on 4 vCPUs (AMD EPYC), summing to 40 s.", "Together these used 93 vCPU-minutes."]}}